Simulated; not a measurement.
{"formula": "Ca4AsS2Cl", "space_group": "I4/mmm", "property": "refractive index and optical absorption", "method": {"name": "r²SCAN by independent particles, moved to HSE06's gap, without excitons, local fields, phonons or spin–orbit coupling", "program": "dft", "known_error": "In our tests on 54 crystals with direct gaps over 1.2 eV, it missed the refractive index measured below the gap by 3% on average, while Abbe numbers were about a quarter too high, and absorption near the edge was often only half the measured."}, "notes": ["The onsets share the error of HSE06's gap. In our tests on 150 semiconductors to which it gave 1 to 4 eV, HSE06 missed the measured gap by 0.3 eV on average, and was up to about 1 eV too narrow in ionic ones.", "Coordinates of k are in the reciprocal axes of the conventional cell.", "The remaining notes are on the crystal's structure and ground state.", "The gap in r²SCAN is typically 20 to 30% too narrow, by our tests."], "caution": "Some of these results are doubtful; see the notes after them.", "structure": {"cell": {"a": 5.771, "c": 11.702}, "sites": [["Ca", "4c", 0, 0.5, 0], ["Ca", "4e", 0, 0, 0.2403], ["As", "2a", 0, 0, 0], ["S", "4d", 0, 0.5, 0.25], ["Cl", "2b", 0, 0, 0.5]], "relaxed_in": "r²SCAN", "starting_structure": "a calculated one from the Alexandria database"}, "values": {"refractive_index_at_long_wavelengths": 2.27, "electronic_permittivity": 5.17, "refractive_index_at_589_nm": 2.48, "refractive_index_at_589_nm_by_polarisation": {"across c": 2.45, "along c": 2.55}, "birefringence_at_long_wavelengths": 0.027, "birefringence_at_589_nm": 0.105, "abbe_number": null, "onset_of_direct_absorption_at_1_per_μm_eV": 2.29, "onset_above_band_gap_eV": 0.06, "onset_of_direct_absorption_at_10_per_μm_eV": 2.96, "direct_absorption_at_589_nm_per_μm": 0, "efficiency_of_an_ideal_solar_cell_0.5_μm_thick_by_direct_absorption_percent": 15.7}, "ground_state": {"method": "r²SCAN", "program": "dft", "energy_above_hull_meV_per_atom": 20, "magnetic_order": "none"}, "notes_on_the_results": {"notes": ["Every transition is moved up by 0.50 eV, which makes the least direct gap 2.25 eV, as in HSE06. The band gap in HSE06 is 2.23 eV, and without phonons nothing is absorbed between the two.", "The transition across r²SCAN's least direct gap, at the zone-boundary point k = (0, 0, 1), is weak: its Kane energy 2|p|²/m is 0.99 eV, as a mean over polarisations (0.00 across c and 3.0 along c). Several states lie at each end, and the Kane energy is summed over those at one end. The first transition at that point whose mean Kane energy is 1 eV or more lies 0.59 eV higher.", "Some polarisation reaches 1 per μm at 2.25 eV, and at 2.49 eV all of them do, a spread of 0.24 eV. By axis, it is first reached at 2.49 eV across c and 2.25 eV along c.", "Up to 9 eV, the mean ε₂, smoothed by 0.1 eV, has a peak of 6.7 at 6.9 eV.", "The mean index rises by 0.2241 from 656 to 486 nm, for an Abbe number of 6.6, which doesn't count, since the crystal absorbs at or near those wavelengths.", "Sunlight (AM1.5G) offers 10.1 mA/cm² above the band gap of 2.23 eV, of which a film 500 nm thick on a mirror, with no reflection at its front, absorbs 8.9. With only the radiative loss of a perfect absorber with that gap, a film's efficiency would be 15.7%.", "Spin–orbit coupling, which is left out, narrows the band gap by 0.06 eV, and may move the onsets by as much."]}, "run_times": {"this_property": ["HSE06 single point with band energies (8 atoms, 75 k-points, bands at 3 k-points): 16 s on 16 vCPUs (Intel Xeon).", "r²SCAN single point with independent-particle optics (8 atoms, 5×5×5 k-mesh, 94 bands, k·p interpolation between the k-points): 36 s on 4 vCPUs (Intel Xeon).", "r²SCAN single point with independent-particle optics (8 atoms, 5×5×5 k-mesh, 1 k-point for the optics, 35 empty bands): 9 s on 4 vCPUs (Intel Xeon).", "Together these used 7.3 vCPU-minutes."]}}